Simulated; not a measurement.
{"formula": "BaSi7P10", "space_group": "P1", "property": "surface energy and band edges", "of": {"face": "(0 1 -1)", "terminations": ["P, with Si at 0.11 Å and P at 0.51 Å beneath it as cut", "P, with Si at 0.74 Å beneath it as cut"]}, "method": {"name": "r²SCAN on a slab, with HSE06 for the band edges that are marked so", "program": "dft", "known_error": "In our tests on ten faces, ionisation energies were on average 0.4 eV off in HSE06 and 0.8 in r²SCAN, and up to 1.1 and 1.7 too low (MgO), and seven faces' affinities 0.3 and 0.4 eV off on average, and up to 0.9 and 1.2; the surface energy is untested."}, "notes": ["The band edges are the crystal's own, and leave out the face's states in the gap, which either side may hold.", "The cut breaks 7.0 Ba–P (3.43 to 3.66 Å) and 5.3 Si–P (2.27 to 2.29 Å) bonds per nm², for the two new faces together.", "The slab's two sides differ, so its energy and stress are their means, and any pair of numbers is in the order of the terminations.", "The slab is bare and stoichiometric. A learned potential (PET-OMat) chose its cut and starting positions, from which r²SCAN relaxed it, with its middle held. A reconstruction may have been missed."], "values": {"mean_surface_energy_J_per_m2": 0.78, "ionisation_energy_eV": [4.89, 5.78], "electron_affinity_eV": [3.88, 4.77], "ionisation_energy_hse06_eV": [5.13, 6.02], "electron_affinity_hse06_eV": [3.76, 4.65], "empty_surface_states_below_conduction_bottom_eV": 0.28, "mean_tensile_surface_stress_averaged_over_directions_N_per_m": 0.4, "outer_atoms_move_out_from_slab_middle_A": [{"P": 0.02}, {"P": 0.08}]}, "structure": {"cell": {"a": 6.218, "b": 8.157, "c": 8.203, "alpha": 106.8, "beta": 98.75, "gamma": 105.32}, "sites": [["Ba", "1a", -0.002, 0.0011, 0.0004], ["Si", "1a", 0.0407, 0.825, 0.4482], ["Si", "1a", 0.2354, 0.586, 0.0878], ["Si", "1a", 0.4145, 0.2986, 0.7394], ["Si", "1a", 0.4861, 0.6427, 0.5236], ["Si", "1a", 0.5692, 0.0114, 0.3634], ["Si", "1a", 0.6651, 0.3833, 0.1722], ["Si", "1a", 0.9463, 0.4645, 0.6196], ["P", "1a", 0.1008, 0.3566, 0.8182], ["P", "1a", 0.2087, 0.7265, 0.6459], ["P", "1a", 0.2784, 0.092, 0.4575], ["P", "1a", 0.3527, 0.4327, 0.2535], ["P", "1a", 0.4493, 0.8453, 0.0837], ["P", "1a", 0.5436, 0.1678, 0.9136], ["P", "1a", 0.6659, 0.554, 0.7262], ["P", "1a", 0.7554, 0.9069, 0.5576], ["P", "1a", 0.8352, 0.255, 0.3486], ["P", "1a", 0.9178, 0.6393, 0.1659]], "relaxed_in": "r²SCAN", "starting_structure": "a calculated one from the Open Quantum Materials Database", "slab": {"atoms": 54, "thickness_A": 19.6, "surface_cell": {"a": 6.22, "b": 9.56, "gamma": 107.1}}}, "ground_state": {"method": "r²SCAN", "program": "dft", "energy_above_hull_meV_per_atom": 0, "magnetic_order": "none"}, "notes_on_the_results": {"notes": ["Another cut of this face gives 0.87 J/m², as the mean of its two sides.", "The remaining notes are on the crystal's structure and ground state.", "At its size, the gap in r²SCAN is typically 20 to 40% too narrow, by our tests, and can be under half the real one."]}, "run_times": {"this_property": ["The learned potential PET-OMat, first guess at the structure, which DFT may not use (18 atoms): 11 s on 4 vCPUs (AMD EPYC).", "The learned potential PET-OMat, screening and relaxations of candidate slabs, 6 runs (at most 128 atoms): from 70 s (1 face) to 10 min (20 faces) on 16 vCPUs, summing to 18 min.", "r²SCAN single point, 51 runs: from 8 s (18 atoms, 54 k-points) to 6.8 min (108 atoms, 36 k-points, cell with vacuum) on 16 vCPUs (AMD EPYC), summing to 94 min.", "r²SCAN single point (18 atoms, 36 k-points): 25 s on 4 vCPUs (AMD EPYC).", "r²SCAN relaxation in a fixed cell, 8 runs (cell with vacuum): from 31 s (36 atoms, 6 k-points, 7 steps) to 3.6 min (108 atoms, 15 k-points, 7 steps) on 16 vCPUs (AMD EPYC), summing to 14 min.", "HSE06 single point with band energies (18 atoms, 45 k-points, bands at 5 k-points): 38 s on 32 vCPUs (AMD EPYC).", "r²SCAN single point with band energies, 2 runs: 8 s (18 atoms, 45 k-points, bands at 1 k-point) and 50 s (54 atoms, 15 k-points, bands at 17 k-points, cell with vacuum) on 16 vCPUs (AMD EPYC).", "r²SCAN single point with band energies (18 atoms, 36 k-points, bands at 1 k-point): 26 s on 4 vCPUs (AMD EPYC).", "HSE06 single point, 2 runs (6 k-points, cell with vacuum): 4.0 min (36 atoms) and 36 min (72 atoms) on 16 vCPUs (AMD EPYC).", "HSE06 single point (72 atoms, 8 k-points, cell with vacuum): 43 min on 32 vCPUs (AMD EPYC).", "Together these used 68 vCPU-hours.", "These runs were for 11 cuts of its faces together."]}}